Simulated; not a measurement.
{"formula": "RbLa(CO3)2", "space_group": "C2/c", "property": "effective masses", "method": {"name": "r²SCAN without spin–orbit coupling or phonons, as the bare bands' conductivity masses, averaged over each edge's carriers at 300 K", "program": "The DFT code and BoltzTraP2 26.3.1", "known_error": "We have no test on bands as narrow as its holes', whose masses depend strongly on the functional, and whose real carriers often hop as small polarons, while in our tests the electrons' masses of 12 semiconductors were 8% off HSE06's."}, "notes": ["A carrier's mass is the harmonic mean over directions.", "The distance to the next band is the least at one k-point, among the states within 0.1 eV of the edge.", "Coordinates of k are in the reciprocal axes of the conventional cell.", "The remaining notes are on the crystal's structure and ground state.", "The gap in r²SCAN is typically 20 to 30% too narrow, by our tests."], "structure": {"cell": {"a": 8.959, "b": 9.909, "c": 7.28, "beta": 111.8}, "sites": [["Rb", "4e", 0, 0.1238, 0.25], ["La", "4e", 0, 0.6052, 0.25], ["C", "8f", 0.2317, 0.3837, 0.2625], ["O", "8f", 0.0925, 0.3858, 0.1162], ["O", "8f", 0.1735, 0.2158, 0.7142], ["O", "8f", 0.2339, 0.0162, 0.6174]], "relaxed_in": "r²SCAN", "starting_structure": "a calculated one from the Open Quantum Materials Database"}, "values": {"electron_mass_mₑ": 2.7, "electron_masses_by_direction_mₑ": {"at 10° from the normal to the bc plane": 1.6, "along b": 2.3, "at 10° from c": 12}, "electron_density_of_states_mass_mₑ": 2.9, "effective_density_of_conduction_states_at_300_K_per_cm3": 1.3e+20, "conduction_bottom_at": "zone-boundary point k = (0, 1, 0)", "distance_to_the_next_conduction_band_eV": 0.13, "hole_mass_mₑ": 6.4, "hole_masses_by_direction_mₑ": {"at 9° from the normal to the ab plane": 3.5, "along b": 9.5, "at 9° from a": 14}, "hole_density_of_states_mass_mₑ": 6.8, "effective_density_of_valence_states_at_300_K_per_cm3": 4.5e+20, "valence_top_at": "zone-boundary point k = (0, 1, 0)", "distance_to_the_next_valence_band_eV": 0.17}, "ground_state": {"method": "r²SCAN", "program": "dft", "energy_above_hull_meV_per_atom": 0, "magnetic_order": "none"}, "run_times": {"this_property": ["r²SCAN single point with band energies, 5 runs (20 atoms, 36 k-points): from 15 s (bands at 55 k-points) to 20 s (bands at 320 k-points) on 16 vCPUs, summing to 86 s.", "BoltzTraP2, band interpolation and Boltzmann transport (20 atoms, 16 bands, 466 irreducible k-points): 9 s on 4 vCPUs (AMD EPYC).", "Together these used 24 vCPU-minutes."]}}